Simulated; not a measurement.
{"step": "HCOOH* → COOH* + H*", "covered_by": "CH2CHCH2*, 3 in the cell, or 2.9 a nm²", "face": "Ru(0001)", "about": "Part of a network of reactions for the thermal atomic layer deposition of Ru on itself. The slab was cut from the crystal at rev-vdW-DF2's lattice (a = 2.711, c = 4.276 Å), and is 6.4 Å thick, with its lowest 50% of atoms held. In rev-vdW-DF2's tests of this slab with Cl, CO and an adatom, a finer k-mesh than the energies' moved an energy of adsorption by up to 0.01 eV (0.5%), a wider cell (where the site was the same) by 0.01 eV (0.6%), and more held layers by 0.07 eV (3.3%), where the percentages are of those energies' mean size.", "method": "Plane-wave PAW DFT in our DFT code. rev-vdW-DF2 made the structures and vibrations, from starts that learned potentials proposed, and r²SCAN+rVV10, optB88-vdW and RPBE are single points on those structures. optB88-vdW is close kin to rev-vdW-DF2, so their agreement shows little. RPBE has no dispersion, so it binds large fragments too weakly, to the slab and to each other. A star marks what is adsorbed. Energies are electronic, with no zero-point energy unless they say so. PET-MAD ran with D3 dispersion. The slab is Ru64, with its lowest 32 atoms held, in a cell of 1.02 nm² by 22.5 Å, with a dipole correction. Its k-mesh is 2×2 shifted for structures and 3×3 shifted for energies, which are extrapolated from a Gaussian smearing of 0.2 eV. Each energy had a search for lower electronic states. rev-vdW-DF2's also tested for a magnet, and the other methods have spin only where it found one. In a bond or a structure the slab's atoms are marked (s) and the layer's (l), and z is from the slab's highest atom under the layer alone. Atoms count as bonded within 1.22 times the sum of their covalent radii plus 0.1 Å, and hollows of different stacking aren't told apart. Wavenumbers are with the slab held still, so by the reduced mass the stretch of a bond to one of its atoms is too low, by up to about half where that atom is much the lighter. The layer is held still too, so the stretch of a heavy atom's bond to one of its light atoms can be several times too low. The layer's copies are spectators, and whatever the equation names is added to them. Every structure has that same count, which stay whole on the slab but are arranged anew, and its energy is taken against the layer alone, as its own search arranged it, which needn't be the lowest way. What is added can squeeze the spectators into the rest of a small cell, which can cost more than on a wide face at this coverage. Only a metal atom that is added, bare or in a complex, may bond to spectators, and not if one of its ligands is their like. Any other bond to one counts as another species, and so as another step. Whether such a layer would form, or last at a process's temperature, isn't tested here. Each reactant and product is at its lowest found, in a cell of its own with the whole layer.", "the_layer_alone_in_rev-vdW-DF2": {"copies_by_their_bonds": {"C to 1 Ru (×3)": 2, "C to 1 Ru; C to 2 Ru (×2)": 1}}, "search": "The learned potential PET-MAD began 18 scans and 40 guesses with the bonds half made, tried tops in 64 further arrangements of the spectators, and refined the lowest. DFT tried 3 of its lowest paths, and a lower one may exist. Moves between sites, of the spectators too, are taken to be faster than the step.", "known_errors": ["Against 15 barriers of small molecules on Ru, Rh, Ir and NiAl, derived from measurements (three are those of functionals that match molecular beams, one of them RPBE), the mean absolute error was 0.41 eV (46% of the mean size) in rev-vdW-DF2, 0.50 (55%) in r²SCAN+rVV10, 0.35 (39%) in optB88-vdW and 0.16 (18%) in RPBE. On average rev-vdW-DF2 put the 7 from the gas 0.56 eV (77%) too low, the 5 splittings on the surface 0.29 eV (31%) too low and the 3 recombinations 0.28 eV (22%) too high. In rev-vdW-DF2, 29 differences between them of over 0.2 eV (0.87 on average) were 58% off, and 86% had the right sign. So rev-vdW-DF2 missed our pass mark (0.2 eV and 25%, with differences under 50% off and 85% right in sign). RPBE met it. Trends between faces are barely tested. No measured case had a halogen, a precursor or a large ligand, or was on Mo or a silicide.", "That check is of clean faces. Among spectators only two values were checked, water's binding among O on Ru and CO's barrier to burning among O on Rh (with 0.44 of a layer, against the measured 0.5), and the mean absolute error was 0.18 eV (20% of the mean size) in rev-vdW-DF2, 0.33 (37%) in r²SCAN+rVV10, 0.18 (21%) in optB88-vdW and 0.27 (30%) in RPBE. These are too few for a pass.", "A lower arrangement may exist. A fragment that is no step's reactant has seldom had such a start.", "Of 161 random states and tops on covered faces, a search twice as long from another seed found one lower by over 0.1 eV for 29 (18%), by 1.12 eV at most, and only a higher one for 25. It found one for 1 of the 2 that had none.", "In 14 random cases with no spin in the narrower cells, VASP's r²SCAN+rVV10 gave the saddles' heights over their two ends within 0.008 eV of this program's on average (1.0% of their mean size), and 0.04 eV at worst."], "outcome": "The top is a saddle that was converged on DFT's forces, with a negative curvature along its mode. DFT relaxations from its two sides gave the structures before and after it. Those could stop at 0.05 eV/Å, so either may be a shelf and no true minimum.", "top_above_the_reactants_eV": {"covered": {"rev-vdW-DF2": 0.3, "r²SCAN+rVV10": 0.09, "optB88-vdW": 0.6, "RPBE": 0.86, "range": "0.77 eV, 166% of their mean size (0.51 eV without RPBE)"}, "clean": {"rev-vdW-DF2": 0.22, "r²SCAN+rVV10": 0.06, "optB88-vdW": 0.34, "RPBE": 0.55}}, "top_above_the_free_molecule_eV": {"covered": {"rev-vdW-DF2": -0.49, "r²SCAN+rVV10": -0.88, "optB88-vdW": -0.3, "RPBE": 0.91, "range": "1.79 eV, 278% of their mean size (0.58 eV without RPBE)", "signs": "differ, but only by RPBE's"}, "clean": {"rev-vdW-DF2": -0.62, "r²SCAN+rVV10": -0.96, "optB88-vdW": -0.52, "RPBE": 0.36}}, "top_above_the_products_eV": {"covered": {"rev-vdW-DF2": 1.1, "r²SCAN+rVV10": 1.09, "optB88-vdW": 1.11, "RPBE": 1.1, "range": "0.02 eV, 2% of their mean size (0.02 eV without RPBE)"}, "clean": {"rev-vdW-DF2": 0.96, "r²SCAN+rVV10": 0.91, "optB88-vdW": 0.98, "RPBE": 1.09}}, "reaction_energy_eV": {"covered": {"rev-vdW-DF2": -0.81, "r²SCAN+rVV10": -1.0, "optB88-vdW": -0.51, "RPBE": -0.24, "range": "0.76 eV, 119% of their mean size (0.49 eV without RPBE)", "signs": "agree"}, "clean": {"rev-vdW-DF2": -0.73, "r²SCAN+rVV10": -0.86, "optB88-vdW": -0.64, "RPBE": -0.55}}, "rise_of_the_top_from_the_clean_face_eV": {"rev-vdW-DF2": 0.12, "r²SCAN+rVV10": 0.08, "optB88-vdW": 0.23, "RPBE": 0.55, "range": "0.47 eV, 192% of their mean size (0.15 eV without RPBE)", "signs": "agree"}, "rates": {"about": "By transition-state theory, at kT/h over the highest in free energy of the top and the two sides, with no tunnelling, diffusion or count of equivalent paths. Where two fragments meet, a constant is per site, and is to be multiplied by both coverages. The adsorbate's atoms vibrate harmonically on a rigid slab, with imaginary modes and those under 50 cm⁻¹ raised to that, which understates the entropy of what is loosely bound. They leave out the layer's own vibrations and the entropy of its arrangements.", "°C": [200, 300, 400], "forward": {"rev-vdW-DF2_zero_point_change_to_the_top_eV": -0.12, "rev-vdW-DF2_prefactor_over_the_top_at_300_°C_per_s": "1.6e+12", "log10_rate_constant_per_s": {"rev-vdW-DF2": [10.2, 10.6, 10.9], "r²SCAN+rVV10": [12.4, 12.5, 12.5], "optB88-vdW": [7.0, 7.9, 8.6], "RPBE": [4.2, 5.6, 6.6], "range": [8.2, 6.9, 5.9], "range_without_RPBE": [5.4, 4.6, 3.9]}}, "backward": {"rev-vdW-DF2_zero_point_change_to_the_top_eV": -0.03, "rev-vdW-DF2_prefactor_over_the_top_at_300_°C_per_s": "5.8e+12", "log10_rate_constant_per_s": {"rev-vdW-DF2": [1.2, 3.3, 4.7], "r²SCAN+rVV10": [1.4, 3.4, 4.9], "optB88-vdW": [1.1, 3.2, 4.7], "RPBE": [1.2, 3.3, 4.7], "range": [0.3, 0.2, 0.2], "range_without_RPBE": [0.3, 0.2, 0.2]}}, "from_the_gas": {"about": "Of an ideal gas that is trapped at every collision, and then either leaves or takes this step, on 15 sites a nm². It assumes a free way to where the path begins, which may be a ready hole in the layer, so the real chance may be orders of magnitude lower.", "collisions_per_site_and_s_at_10_Pa": [12000.0, 11000.0, 10000.0], "log10_chance_per_collision_if_the_way_in_is_free": {"rev-vdW-DF2": [0.0, -0.1, -0.3], "r²SCAN+rVV10": [0.0, 0.0, 0.0], "optB88-vdW": [-0.6, -1.1, -1.5], "RPBE": [-13.3, -11.7, -10.5], "range": [13.3, 11.7, 10.5], "range_without_RPBE": [0.6, 1.1, 1.5]}}}, "in_rev-vdW-DF2": {"apart": {"HCOOH*": "O to 1 Ru", "H*": "H to 3 Ru", "COOH*": "O to 1 Ru; C to 1 Ru"}, "along_the_path": {"before": {"eV_against_the_top_on_the_structures_mesh": -0.04, "parting_C2–H3_Å": 1.17, "bonded": "O to 1 Ru (×2); C to 2 Ru; H to 1 Ru"}, "top": {"eV_against_the_top_on_the_structures_mesh": 0.0, "parting_C2–H3_Å": 1.39, "bonded": "O to 1 Ru (×2); C to 3 Ru; H to 1 Ru"}, "after": {"eV_against_the_top_on_the_structures_mesh": -0.69, "parting_C2–H3_Å": 2.69, "bonded": "O to 1 Ru (×2); C to 2 Ru; H to 3 Ru"}}, "at_the_top": {"bonds_to_the_slab_Å": {"O1–Ru(s)": [2.24], "C2–Ru(s)": [2.06, 2.31, 2.52], "H3–Ru(s)": [1.73], "O4–Ru(s)": [2.32]}, "own_bonds_Å": {"O1–C2": 1.28, "C2–H3": 1.39, "C2–O4": 1.44, "O4–H5": 0.98}, "bader_charge_e": -0.64, "bader_charges_e": {"O1": -1.11, "C2": 0.96, "H3": -0.03, "O4": -1.02, "H5": 0.56}, "work_function_eV": {"the_layer_alone": 3.92, "with_it": 3.73}, "wavenumbers_cm-1": "466i 123 159 192 253 302 520 573 674 785 822 1142 1336 1706 3510", "to_the_nearest_spectators_Å": ["H5–H(l) 2.06", "O1–H(l) 2.43", "O4–H(l) 2.43"], "structure_Å": "O1 0.00 0.00 2.12; C2 0.96 0.69 1.63; H3 2.26 0.21 1.79; O4 1.06 2.02 2.18; H5 0.23 2.13 2.70; Ru(s) -0.55 0.16 -0.04; Ru(s) 2.21 0.19 0.06; Ru(s) 0.81 2.56 -0.06; H(l) -0.80 3.90 2.53; H(l) -2.37 0.20 2.61; H(l) 3.20 3.15 2.35"}}, "doubts": ["The barrier to getting through the layer from the gas has no estimate here, and may be what limits this step."], "run_times": ["a search for a fragment's layers with the learned potential PET-MAD (136 atoms): 3,846 s on 16 vCPUs (AMD EPYC).", "anneals by molecular dynamics, and relaxations with a learned potential, and not DFT (88 atoms): 125 s on one shared H100.", "relaxations with a learned potential, and not DFT (88 atoms): 2 s on one shared H100.", "rev-vdW-DF2 relaxation of a slab in our DFT code, 4 runs (88 atoms): 64 to 194 s each on 16 vCPUs (AMD EPYC).", "rev-vdW-DF2 single point on a slab in our DFT code, with a search for lower electronic states, 4 runs (88 to 93 atoms): 33 to 493 s each on 16 vCPUs (AMD EPYC, Intel Xeon).", "a search for a fragment's poses with the learned potential PET-MAD (69 atoms): 489 s on 16 vCPUs (AMD EPYC).", "a search for a step's saddles with the learned potential PET-MAD, 2 runs (69 to 93 atoms): 1,290 to 2,965 s each on 16 vCPUs (AMD EPYC, Intel Xeon).", "a search for a fragment's poses among spectators with the learned potential PET-MAD (93 atoms): 339 s on 16 vCPUs (AMD EPYC).", "rev-vdW-DF2 search for a saddle and its ends in our DFT code, with the learned potential PET-MAD choosing the steps (93 atoms): 1,131 s on 16 vCPUs (Intel Xeon).", "r²SCAN+rVV10 single point on a slab in our DFT code, with a search for lower electronic states, 2 runs (88 to 93 atoms): 179 to 342 s each on 16 vCPUs (Intel Xeon).", "optB88-vdW single point on a slab in our DFT code, with a search for lower electronic states, 2 runs (88 to 93 atoms): 90 to 106 s each on 16 vCPUs (Intel Xeon).", "RPBE single point on a slab in our DFT code, with a search for lower electronic states, 2 runs (88 to 93 atoms): 50 to 78 s each on 16 vCPUs (AMD EPYC, Intel Xeon).", "rev-vdW-DF2 force constants of an adsorbate by finite differences in our DFT code (93 atoms): 1,381 s on 16 vCPUs (Intel Xeon)."]}